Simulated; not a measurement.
{"title": "GeCl₂(g) + Cl* → GeCl₃*, at a surface Ge atom next to Ge on Cl-covered Si(001)-2×1", "sort": "insertion in a surface bond", "process": "epitaxy on Si from the vapour, or its doping, pretreatment or contamination", "equation": "GeCl₂(g) + Cl* → GeCl₃*", "surface": "Cl-covered Si(001)-2×1: rows of dimers, eight to a cell. Each dangling bond bears Cl. The site is the two atoms of one dimer (Ge and Ge), which each bear Cl. The step takes place at the first of those two atoms. In the equation, * marks a group on the surface.", "molecules": ["dichlorogermylene"], "series": [{"series": "insertion in a surface bond, as the reaction changes (crystal: Si; face: (001)-2×1; cover of the other sites: Cl; at a surface Ge atom next to Ge)", "what_changes": "the reaction", "here": "GeCl₂(g) + Cl* → GeCl₃*"}, {"series": "insertion in a surface bond, as the site's atoms change (reaction: GeCl₂(g) + Cl* → GeCl₃*; crystal: Si; face: (001)-2×1; cover of the other sites: Cl)", "what_changes": "the site's atoms", "here": "at a surface Ge atom next to Ge"}], "method": {"slab": "The slab has 7 atomic layers, and was built at the bulk's r²SCAN+rVV10 lattice constants. Its lowest two layers are held, as is the underside's ending of H. The top's reconstruction and cover were chosen, and weren't tested against others. For this record DFT relaxed all but the 64 held atoms of the slab's 160 (Ge₂Si₁₁₀H₃₂Cl₁₆), in a periodic cell of 15.37 by 15.37 Å at 90° (2.36 nm²) that is 27.5 Å high.", "dft": "Plane-wave PAW DFT in our DFT code, with a cutoff of 510 eV (around which the plane waves fade out), the single k-point (0.25, 0.25), Gaussian smearing of 0.02 eV and a dipole correction. Each gas is one molecule in a box, at the same cutoff. Structures were converged on r²SCAN+rVV10's own forces, to 0.03 eV/Å unless a doubt says otherwise, by our optimiser, in which a learned potential only chooses the next point. Each energy is then a single point with a search for lower electronic states, magnetic ones included. The values in HSE06-D3(BJ), rev-vdW-DF2, RPBE and ωB97M-V are such single points on r²SCAN+rVV10's structures, and not those methods' own minima or saddles. RPBE has no dispersion term, so can put a state that dispersion binds, as it does a large adsorbed molecule, far too high.", "search": "Paths were searched with the potential PET-MAD (PET-MAD-S 1.6, learned from r²SCAN without spin), with D3(BJ) added. From 1 choice of reacting atoms it relaxed 95 poses with the bonds half made, tried to climb from 1 of them to saddles, and drove the bonds from 10 other starts, and found 11 paths, repeats included. One of the lowest paths was then tried in DFT. Each saddle has a negative curvature in DFT, and was followed down on both sides. A lower path, or another reaction altogether, may exist. Any barrier between the gas and the path's start wasn't searched for in DFT.", "clusters": "A value “on a cluster” is the slab's in ωB97M-V, plus the named method's less ωB97M-V's on H9Cl3Ge3Si2, which is cut from each structure around the reacting atoms, with H on its 9 cut bonds. A gas is its own cluster. Those runs are our DFT code's, all-electron and scalar-relativistic, with the functionals in x2c-TZVPPall with added diffuse functions, and with no counterpoise correction. CCSD(T) is on restricted Hartree–Fock orbitals, with a frozen core and frozen natural orbitals, in x2c-TZVPPall, and MP2 adds the step to x2c-QZVPPall with diffuse functions, without extrapolating. Whatever the cluster leaves out, such as most of a molecule's binding by dispersion, stays the hybrid's. As a test of the cut, the change from r²SCAN+rVV10 to ωB97M-V in the barrier differs by 0.01 eV between cluster and slab, or 1% of that value.", "zero_point_terms": "They are harmonic, from the vibrations of 8 atoms at and around the reacting bonds, with all the others held. Each is for r²SCAN+rVV10's own states, and needn't suit a method whose value is between others.", "warnings": "The optimiser's points go through the program's interface for dynamics, which can warn of a trajectory's energy whenever the search jumps to an unrelated structure. A real change of electronic state at a given structure shows against its single point, and is then listed as a doubt."}, "known_errors": ["This sort of step hasn't been checked against measurements. Where 17 of our saddles' energies from the gas were set against experiments, mostly for small molecules on silicon and metals, r²SCAN+rVV10 was off by 0.38 eV on average (70% of their mean size), and too low in 16. On the same structures the error was 0.30 eV (55%) in rev-vdW-DF2, 0.28 eV (51%) in RPBE.", "In 94 random steps of this kind, a second search with two to four times the tries found a path more than 0.1 eV lower, or one with no barrier, in 6, where barriers averaged 1.0 eV. Six slower ones hadn't ended, and neither search can find a mechanism that wasn't among its routes.", "On our structures, mostly of non-metals, VASP's single points repeated 133 of r²SCAN+rVV10's barriers to 0.008 eV on average (1% of their mean size), and 159 reaction energies to 0.012 eV (1%). A finer k-mesh moved such values by under 0.01 eV on average (under 1%), and by 0.17 eV at most.", "Energies are electronic ones, extrapolated to no smearing, with no zero-point, thermal or entropy terms and no spin–orbit coupling. They hold for this slab and coverage, and the slab's size wasn't varied for this case."], "reacting_bonds": {"site_and_mechanism": "the Ge atom enters the Ge–Cl bond", "bonds_to_form": ["Ge161–Ge11", "Ge161–Cl159"], "bonds_to_break": ["Ge11–Cl159"]}, "outcome": "One saddle was found on the path.", "values": [{"quantity": "barrier", "definition": "The energy of the saddle less that of the path's start.", "eV": {"r²SCAN+rVV10": 0.59, "CCSD(T) on a cluster": 0.8, "HSE06-D3(BJ)": 0.67, "rev-vdW-DF2": 0.64, "RPBE": 1.12, "ωB97M-V": 0.84}, "agreement": "The slab's 4 methods with dispersion span 0.25 eV, or 42% of r²SCAN+rVV10's value.", "zero_point_term_to_add_eV": {"r²SCAN+rVV10": 0.0}}, {"quantity": "saddle's energy from the gas", "definition": "The energy of the saddle less that of the reactants apart. It's negative where the saddle lies below the gas's level.", "eV": {"r²SCAN+rVV10": 0.21, "CCSD(T) on a cluster": 0.43, "HSE06-D3(BJ)": 0.19, "rev-vdW-DF2": 0.3, "RPBE": 1.23, "ωB97M-V": 0.44}, "agreement": "The slab's 4 methods with dispersion agree on the sign, and span 0.25 eV, or 119% of r²SCAN+rVV10's value. RPBE, without dispersion, has the same sign as r²SCAN+rVV10.", "zero_point_term_to_add_eV": {"r²SCAN+rVV10": 0.02}}, {"quantity": "reverse barrier", "definition": "The energy of the saddle less that of the path's end.", "eV": {"r²SCAN+rVV10": 0.94, "CCSD(T) on a cluster": 1.2, "HSE06-D3(BJ)": 1.01, "rev-vdW-DF2": 0.67, "RPBE": 0.56, "ωB97M-V": 1.11}, "agreement": "The slab's 4 methods with dispersion span 0.44 eV, or 47% of r²SCAN+rVV10's value.", "zero_point_term_to_add_eV": {"r²SCAN+rVV10": -0.03}}, {"quantity": "largest rise", "definition": "Each method's own largest rise from one state to a later one, between the reactants and the products, among the states that it calculated. In r²SCAN+rVV10 it's from the path's start to the saddle.", "eV": {"r²SCAN+rVV10": 0.59, "CCSD(T) on a cluster": 0.8, "HSE06-D3(BJ)": 0.67, "rev-vdW-DF2": 0.64, "RPBE": 1.23, "ωB97M-V": 0.84}, "agreement": "The slab's 4 methods with dispersion span 0.25 eV, or 42% of r²SCAN+rVV10's value.", "zero_point_term_to_add_eV": {"r²SCAN+rVV10": 0.0}}, {"quantity": "adsorption energy", "definition": "The energy of the path's start less that of the reactants apart. It's negative where the gas binds, before it reacts. Only places near the reacting sites were searched.", "eV": {"r²SCAN+rVV10": -0.39, "CCSD(T) on a cluster": -0.38, "HSE06-D3(BJ)": -0.48, "rev-vdW-DF2": -0.34, "RPBE": 0.11, "ωB97M-V": -0.4}, "agreement": "The slab's 4 methods with dispersion agree on the sign, and span 0.14 eV, or 36% of r²SCAN+rVV10's value. RPBE, without dispersion, has the opposite sign to r²SCAN+rVV10.", "zero_point_term_to_add_eV": {"r²SCAN+rVV10": 0.01}}, {"quantity": "reaction energy", "definition": "The energy of the path's end less that of the reactants apart. It's negative where the step releases energy. The product is the minimum in which this path ends, and may not be the lowest.", "eV": {"r²SCAN+rVV10": -0.73, "CCSD(T) on a cluster": -0.77, "HSE06-D3(BJ)": -0.82, "rev-vdW-DF2": -0.37, "RPBE": 0.68, "ωB97M-V": -0.67}, "agreement": "The slab's 4 methods with dispersion agree on the sign, and span 0.45 eV, or 62% of r²SCAN+rVV10's value. RPBE, without dispersion, has the opposite sign to r²SCAN+rVV10.", "zero_point_term_to_add_eV": {"r²SCAN+rVV10": 0.05}}], "rate_constants": {"about": "log₁₀ of rates in s⁻¹ over one saddle at one site, by harmonic transition-state theory. Each takes its method's energies, and r²SCAN+rVV10's quantum vibrations of the atoms that the zero-point terms cover, with those under 50 cm⁻¹ raised to that. The spread is that of the methods with dispersion. It isn't the whole error, since tunnelling, other paths, anharmonic motion and the other atoms' entropy are left out. None is given where a barrier is too low for the theory, or from a molecule that the method binds by under 3kT. They haven't been checked against measurements, and aren't rates of growth or etching.", "tables": [{"of": "From the gas over the saddle. It's for a free site and an ideal gas at 1 Torr, and holds while adsorbed molecules mostly desorb again. None is given where they would mostly fill the site.", "rates": [{"celsius": 400, "log10_per_second": {"r²SCAN+rVV10": -1.3, "CCSD(T) on a cluster": -2.9, "HSE06-D3(BJ)": -1.1, "rev-vdW-DF2": -2.0, "RPBE": -9.0, "ωB97M-V": -3.0}, "spread_in_decades": 1.9}, {"celsius": 600, "log10_per_second": {"r²SCAN+rVV10": -0.7, "CCSD(T) on a cluster": -2.0, "HSE06-D3(BJ)": -0.6, "rev-vdW-DF2": -1.2, "RPBE": -6.6, "ωB97M-V": -2.0}, "spread_in_decades": 1.4}, {"celsius": 800, "log10_per_second": {"r²SCAN+rVV10": -0.3, "CCSD(T) on a cluster": -1.3, "HSE06-D3(BJ)": -0.2, "rev-vdW-DF2": -0.7, "RPBE": -5.1, "ωB97M-V": -1.4}, "spread_in_decades": 1.2}, {"celsius": 1000, "log10_per_second": {"r²SCAN+rVV10": 0.0, "CCSD(T) on a cluster": -0.9, "HSE06-D3(BJ)": 0.1, "rev-vdW-DF2": -0.4, "RPBE": -4.1, "ωB97M-V": -0.9}, "spread_in_decades": 1.0}]}, {"of": "From the path's start over the saddle. The molecule can desorb instead, so this doesn't rank gases by how readily they react.", "rates": [{"celsius": 400, "log10_per_second": {"r²SCAN+rVV10": 7.3, "CCSD(T) on a cluster": 5.8, "HSE06-D3(BJ)": 6.8, "rev-vdW-DF2": 7.0, "RPBE": null, "ωB97M-V": 5.5}, "spread_in_decades": 1.8}, {"celsius": 600, "log10_per_second": {"r²SCAN+rVV10": 8.3, "CCSD(T) on a cluster": 7.1, "HSE06-D3(BJ)": 7.9, "rev-vdW-DF2": 8.1, "RPBE": null, "ωB97M-V": 6.9}, "spread_in_decades": 1.4}, {"celsius": 800, "log10_per_second": {"r²SCAN+rVV10": 9.0, "CCSD(T) on a cluster": 8.0, "HSE06-D3(BJ)": 8.6, "rev-vdW-DF2": 8.8, "RPBE": null, "ωB97M-V": 7.8}, "spread_in_decades": 1.2}, {"celsius": 1000, "log10_per_second": {"r²SCAN+rVV10": 9.4, "CCSD(T) on a cluster": 8.6, "HSE06-D3(BJ)": 9.1, "rev-vdW-DF2": null, "RPBE": null, "ωB97M-V": 8.4}}]}, {"of": "Backwards from the path's end over the saddle.", "rates": [{"celsius": 400, "log10_per_second": {"r²SCAN+rVV10": 6.3, "CCSD(T) on a cluster": 4.4, "HSE06-D3(BJ)": 5.8, "rev-vdW-DF2": 8.4, "RPBE": 9.2, "ωB97M-V": 5.1}, "spread_in_decades": 4.0}, {"celsius": 600, "log10_per_second": {"r²SCAN+rVV10": 7.9, "CCSD(T) on a cluster": 6.5, "HSE06-D3(BJ)": 7.5, "rev-vdW-DF2": 9.5, "RPBE": 10.2, "ωB97M-V": 7.0}, "spread_in_decades": 3.0}, {"celsius": 800, "log10_per_second": {"r²SCAN+rVV10": 8.9, "CCSD(T) on a cluster": 7.8, "HSE06-D3(BJ)": 8.6, "rev-vdW-DF2": 10.2, "RPBE": 10.8, "ωB97M-V": 8.2}, "spread_in_decades": 2.4}, {"celsius": 1000, "log10_per_second": {"r²SCAN+rVV10": 9.6, "CCSD(T) on a cluster": 8.6, "HSE06-D3(BJ)": 9.4, "rev-vdW-DF2": 10.7, "RPBE": 11.2, "ωB97M-V": 9.0}, "spread_in_decades": 2.1}]}]}, "states": {"about": "All of these are r²SCAN+rVV10's, unless a key names another method. An atom's number is its place in the cell, and a bonded neighbour is any atom within about 1.3 times the sum of the covalent radii, which at a saddle can be a mere contact. Energies count from the surface before the step, with any arriving gas far away. An imaginary wavenumber is from DFT's curvature along a direction that the optimiser's model gave, so its size is a lower limit. Bader's charges are left out where their basins were doubtful, and on a slab with covalent bonds between like atoms, where their signs can mislead. Löwdin's are on another scale, and are too positive by the electrons that their orbitals miss, as their mean shows. A slab's gap and edges are those of the whole thin slab at its k-points, surface states and underside included, so they aren't the material's own. Those points omit Γ, so they can overstate even the slab's gap, and serve only to compare states. Where a molecule has no bound empty level, its LUMO is a state of its box. The dipole is the whole cell's, and is positive where its positive end is on top.", "in_order": [{"state": "the surface before the step", "is": "a minimum", "lengths_Å": {"Ge11–Cl159": 2.16}, "bonded_neighbours_Å": {"Ge11": "Cl159 2.16, Si23 2.40, Si27 2.40, Ge12 2.50", "Cl159": "Ge11 2.16"}, "loewdin_charges_e": {"Ge11": 0.28, "Cl159": -0.21, "mean of all atoms": 0.04}, "gap_eV": {"r²SCAN+rVV10": 1.85, "HSE06-D3(BJ)": 2.32}, "band_edges_from_the_vacuum_eV": {"r²SCAN+rVV10": {"highest_filled": -6.45, "lowest_empty": -4.6}, "HSE06-D3(BJ)": {"highest_filled": -6.78, "lowest_empty": -4.47}}, "dipole_e_Å": -1.29}, {"state": "the arriving gas", "is": "a molecule of GeCl₂", "bonded_neighbours_Å": {"Ge161": "Cl162 2.18, Cl163 2.18"}, "loewdin_charges_e": {"Ge161": 0.61, "mean of all atoms": 0.05}, "homo_lumo_gap_eV": {"r²SCAN+rVV10": 3.62, "HSE06-D3(BJ)": 4.37}}, {"state": "the path's start", "is": "a minimum", "energy_eV": -0.39, "lengths_Å": {"Ge161–Ge11": 4.45, "Ge161–Cl159": 2.94, "Ge11–Cl159": 2.19}, "bonded_neighbours_Å": {"Ge11": "Cl159 2.19, Si27 2.39, Si23 2.39, Ge12 2.50", "Cl159": "Ge11 2.19", "Ge161": "Cl162 2.20, Cl163 2.21"}, "loewdin_charges_e": {"Ge11": 0.25, "Cl159": -0.16, "Ge161": 0.53, "mean of all atoms": 0.04}, "gap_eV": {"r²SCAN+rVV10": 1.84, "HSE06-D3(BJ)": 2.31}, "dipole_e_Å": -1.79}, {"state": "the saddle", "is": "a saddle", "energy_eV": 0.21, "lengths_Å": {"Ge161–Ge11": 2.69, "Ge161–Cl159": 2.45, "Ge11–Cl159": 2.54}, "angles_deg": {"Cl159–Ge11–Ge161": 56, "Ge11–Cl159–Ge161": 65}, "imaginary_wavenumber_per_cm": 105, "bonded_neighbours_Å": {"Ge11": "Si27 2.40, Si23 2.41, Cl159 2.54, Ge12 2.54", "Cl159": "Ge161 2.45, Ge11 2.54", "Ge161": "Cl162 2.17, Cl163 2.17, Cl159 2.45"}, "loewdin_charges_e": {"Ge11": 0.16, "Cl159": -0.25, "Ge161": 0.61, "mean of all atoms": 0.04}, "gap_eV": {"r²SCAN+rVV10": 1.56, "HSE06-D3(BJ)": 2.01}, "dipole_e_Å": -1.48}, {"state": "the path's end", "is": "a minimum", "energy_eV": -0.73, "lengths_Å": {"Ge161–Ge11": 2.44, "Ge161–Cl159": 2.16, "Ge11–Cl159": 3.59}, "bonded_neighbours_Å": {"Ge11": "Si27 2.40, Si23 2.41, Ge161 2.44, Ge12 2.50", "Cl159": "Ge161 2.16", "Ge161": "Cl163 2.13, Cl162 2.14, Cl159 2.16, Ge11 2.44"}, "loewdin_charges_e": {"Ge11": -0.07, "Cl159": -0.23, "Ge161": 0.8, "mean of all atoms": 0.04}, "gap_eV": {"r²SCAN+rVV10": 1.86, "HSE06-D3(BJ)": 2.32}, "dipole_e_Å": -1.33}]}, "structures": {"about": "Positions in Å of the reacting groups and the atoms that hold them, with the vacuum along +z. The slab is periodic in its plane, so two bonded atoms may be printed a cell apart. The minima and saddles are r²SCAN+rVV10's.", "the path's start": "Ge11 8.37 7.69 14.96; Ge12 10.87 7.68 14.99; Si23 7.77 5.71 13.75; Si27 7.76 9.66 13.75; Cl159 7.55 7.66 16.99; Ge161 8.99 8.99 19.17; Cl162 9.30 7.05 20.15; Cl163 6.99 9.49 19.97", "the saddle": "Ge11 8.37 7.70 15.02; Ge12 10.91 7.69 14.97; Si23 7.80 5.73 13.76; Si27 7.76 9.65 13.78; Cl159 6.39 7.10 16.48; Ge161 8.32 7.99 17.70; Cl162 8.92 6.22 18.80; Cl163 7.26 9.12 19.21", "the path's end": "Ge11 8.40 7.72 15.06; Ge12 10.90 7.70 14.99; Si23 7.78 5.73 13.86; Si27 7.77 9.66 13.79; Cl159 5.92 5.94 16.93; Ge161 7.51 7.36 17.30; Cl162 8.90 6.41 18.62; Cl163 6.59 8.91 18.44"}, "run_times": ["relaxations with the learned potential PET-MAD and D3(BJ) (160 atoms): 29 s on 8 vCPUs (AMD EPYC).", "search for the step's paths with the learned potential PET-MAD and D3(BJ) (163 atoms): 1,254 s on 16 vCPUs (AMD EPYC).", "r²SCAN+rVV10 relaxation in our DFT code, with the learned potential PET-MAD choosing the steps, 2 runs (160 to 163 atoms): 53 to 212 s each on 16 vCPUs (AMD EPYC, Intel Xeon).", "r²SCAN+rVV10 single point in our DFT code, with a search for lower electronic states, 5 runs (160 to 163 atoms): 125 to 456 s each on 16 vCPUs (AMD EPYC, Intel Xeon).", "r²SCAN+rVV10 relaxation of a molecule in our DFT code, with the learned potential PET-MAD choosing the steps (3 atoms): 22 s on 8 vCPUs (Intel Xeon).", "r²SCAN+rVV10 single point of a molecule in our DFT code, with a search for lower electronic states (3 atoms): 21 s on 8 vCPUs (AMD EPYC).", "r²SCAN+rVV10 search for saddles and their ends in our DFT code, with the learned potential PET-MAD choosing the steps (163 atoms): 923 s on 16 vCPUs (Intel Xeon).", "rev-vdW-DF2 single point of a molecule in our DFT code, with a search for lower electronic states (3 atoms): 19 s on 8 vCPUs (AMD EPYC).", "RPBE single point of a molecule in our DFT code, with a search for lower electronic states (3 atoms): 12 s on 8 vCPUs (AMD EPYC).", "HSE06-D3(BJ) single point of a molecule in our DFT code, with a search for lower electronic states (3 atoms): 21 s on 8 vCPUs (AMD EPYC).", "ωB97M-V single point of a molecule in our DFT code, with a search for lower electronic states (3 atoms): 47 s on 8 vCPUs (AMD EPYC).", "rev-vdW-DF2 single point in our DFT code, with a search for lower electronic states (160 atoms): 111 s on 16 vCPUs (AMD EPYC).", "RPBE single point in our DFT code, with a search for lower electronic states (160 atoms): 87 s on 16 vCPUs (AMD EPYC).", "HSE06-D3(BJ) single point in our DFT code, with a search for lower electronic states (160 atoms): 21 s on one H200.", "ωB97M-V single point in our DFT code, with a search for lower electronic states (160 atoms): 74 s on one H200.", "rev-vdW-DF2 single points on 3 structures in our DFT code, with a search for lower electronic states (163 atoms): 680 s on 16 vCPUs (Intel Xeon).", "RPBE single points on 3 structures in our DFT code, with a search for lower electronic states (163 atoms): 247 s on 16 vCPUs (AMD EPYC).", "HSE06-D3(BJ) single points on 3 structures in our DFT code, with a search for lower electronic states (163 atoms): 3,822 s on 16 vCPUs (Intel Xeon).", "a run of our DFT code that needed more memory (163 atoms): 1,142 s on 16 vCPUs (AMD EPYC).", "ωB97M-V single points on 3 structures in our DFT code, with a search for lower electronic states (163 atoms): 4,643 s on 32 vCPUs (Intel Xeon).", "r²SCAN+rVV10 force constants by finite differences in our DFT code, 4 runs (160 to 163 atoms): 524 to 2,023 s each on 16 vCPUs (AMD EPYC, Intel Xeon).", "r²SCAN+rVV10 force constants by finite differences in our DFT code (3 atoms): 50 s on 8 vCPUs (AMD EPYC).", "single points of a molecule or a capped cluster in HSE06-D3(BJ), ωB97M-V, r²SCAN+rVV10, in a triple-zeta basis, in our DFT code, 5 runs (3 to 17 atoms): 7 to 40 s each on 8 vCPUs (AMD EPYC).", "CCSD(T) of a molecule or a capped cluster in a triple-zeta basis, with MP2 in a quadruple-zeta one, in our DFT code (14 atoms): 53 s on 16 vCPUs (Intel Xeon).", "CCSD(T) of a molecule or a capped cluster in a triple-zeta basis, with MP2 in a quadruple-zeta one, in our DFT code (3 atoms): 14 s on 8 vCPUs (AMD EPYC 9755).", "CCSD(T) of a molecule or a capped cluster in a triple-zeta basis, with MP2 in a quadruple-zeta one, in our DFT code, 3 runs (17 atoms): 59 to 162 s each on 32 vCPUs (AMD EPYC, Intel Xeon)."]}